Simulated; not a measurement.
{"formula": "CsBiZnTe3", "space_group": "Cmcm", "property": "spin–orbit splittings at the band edges", "method": {"name": "r²SCAN with spin–orbit coupling", "program": "dft", "known_error": "In our tests on 11 semiconductors with no atom heavier than tellurium, r²SCAN's split-off energies were typically 5% under the measured ones (in Carrier and Wei, arXiv:cond-mat/0403409), while its gaps are usually too narrow, and its spin splittings have had only one test against measurement (Sakano et al., arXiv:1205.3005)."}, "notes": ["The bands, and so the gap, were made self-consistent with spin–orbit coupling, with no atom moved.", "The crystal has an inversion, which with time reversal keeps every level twofold, so no band's spins are split.", "Coordinates of k are in the reciprocal axes of the conventional cell.", "The remaining notes are on the crystal's structure and ground state.", "The ground state's two gaps alone don't show whether spin–orbit coupling has inverted the bands.", "Without spin–orbit coupling, the gap in r²SCAN+rVV10 of a compound of Pb, Bi or Po can be far wider than the real one, as it is in PbTe and Bi₂Te₃.", "With spin–orbit coupling a gap in r²SCAN+rVV10 is usually too narrow, unless the bands are inverted, so it needn't be nearer the real one than the gap without."], "caution": "Some of these results are doubtful; see the notes after them.", "structure": {"cell": {"a": 4.457, "b": 16.581, "c": 11.798}, "sites": [["Cs", "4c", 0, 0.2585, 0.25], ["Bi", "4a", 0, 0, 0], ["Zn", "4c", 0, 0.5453, 0.25], ["Te", "4c", 0, 0.9461, 0.25], ["Te", "8f", 0, 0.3734, 0.5564]], "relaxed_in": "r²SCAN+rVV10", "starting_structure": "a calculated one, made by putting other elements into a structure from the Materials Project or the Crystallography Open Database and relaxing it with the learned potential PET-OMat"}, "values": {"r²SCAN_gap_without_the_coupling_eV": 0.65, "r²SCAN_gap_with_the_coupling_eV": 0.29, "valence_top_at": "near k = (0.22, 0, 0)", "conduction_bottom_at": "zone-boundary point k = (0, 1, 0)", "valence_spin_splitting_meV": 0, "valence_spin_splitting_coefficient_α_eV_Å": 0, "conduction_spin_splitting_meV": 0, "conduction_spin_splitting_coefficient_α_eV_Å": 0}, "ground_state": {"method": "r²SCAN+rVV10", "program": "dft", "energy_above_hull_meV_per_atom": 1, "magnetic_order": "none"}, "notes_on_the_results": {"notes": ["In so narrow a gap the coupling may have inverted the bands, which this calculation doesn't check.", "Without the coupling, neither edge is a threefold level that lies clear of the other bands, so no split-off energy is given."]}, "run_times": {"this_property": ["r²SCAN single point, 2 runs (12 atoms): 13 s (24 k-points) and 37 s (120 k-points) on 4 vCPUs (Intel Xeon).", "r²SCAN single point with band energies, 2 runs (12 atoms, 81 k-points): 8 s (bands at 47 k-points) and 11 s (bands at 83 k-points) on 16 vCPUs (AMD EPYC).", "r²SCAN single point with band energies (12 atoms, 81 k-points, bands at 20 k-points): 42 s on 4 vCPUs (Intel Xeon).", "r²SCAN+SOC single point with band energies (12 atoms, 48 k-points, with a search for the band edges over many further k-points): 13 s on 16 vCPUs (AMD EPYC).", "Together these used 15 vCPU-minutes."]}}